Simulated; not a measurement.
{"series": "W on Sb's site in different crystals", "what_changes": "the host, in order of its band gap", "about": "These values are gathered from the members' own records, and the series may have further members that aren't given here. A pair of members is compared in the methods that have both. The methods disagree on it if two put it in opposite orders, each by more than any stated margin, and it's otherwise too close to tell if one is within that margin. Signs are counted likewise. A percentage is null where the mean size is within the margin. Agreement between methods doesn't show that they're right.", "quantities": [{"quantity": "the donor level, at which it stops being positive, in eV below the conduction-band bottom", "methods_and_checks": ["Each member is one guest atom in a supercell at one k-point, corrected for the cell's size, and usually by a larger cell in r²SCAN, which in narrow gaps has four. With VASP its structures were searched for in PBEsol and relaxed in r²SCAN, with rVV10 where that is named. The hybrids HSE06 and DD-RSH-CAM, in our DFT code, start mainly from those and from each other's, and r²SCAN's levels are set against HSE06's band edges, so the three aren't independent. Spin–orbit coupling is left out. Where an element has several sites, members may be on different ones. A value that isn't settled is left out, and the members' own records have further doubts. On 104 measured levels r²SCAN was 14% of the gap off on average, which passed our mark. It missed on 3d metals on a site and in Ge. On 105 measured levels HSE06 was 13% of the gap off on average, which passed our mark. It missed on 3d metals on a site, on interstitials and in Ge. On 98 measured levels DD-RSH-CAM was 16% of the gap off on average, which passed our mark. It missed on 3d metals on a site, on interstitials, in Ge, on single acceptors, on interstitial hydrogen and on 3d metals. The tests of the method as it's run here weren't blind: the calculation, and our rules for which values count, were refined after results on those cases had been seen, though nothing was fitted to them. In earlier blind tests against measurement, all three passed our mark on hydrogen and missed it on single donors, and r²SCAN passed it on 3d metals and missed it on single acceptors. A level in the gap is never negative, so the tally of signs says nothing here."], "members": [{"member": "Sb2Te3 (R-3m)", "note": "None was found in HSE06 and DD-RSH-CAM. None is counted, though there may be one, in r²SCAN+rVV10."}, {"member": "BiSbTe3 (P2/m)", "note": "None is counted, though there may be one, in r²SCAN+rVV10 and DD-RSH-CAM.", "HSE06": 0.61}, {"member": "Sb2S3 (Pnma)", "r²SCAN+rVV10": 0.67, "HSE06": 0.73, "DD-RSH-CAM": 0.8}]}, {"quantity": "formation energy from the elements at 0 K, with the Fermi level in mid-gap, in eV", "methods_and_checks": ["The guest comes from its element at 0 K, and any atom that it replaces returns to its own, so no compound limits their chemical potentials. The Fermi level is in the middle of HSE06's gap, and each method has its own lowest charge there. The elements have r²SCAN's structures and magnetic orders in each method, but for weak moments and moves worth under 0.05 eV, and any change that r²SCAN found in a larger supercell is added in each. Unless it's noted otherwise, the r²SCAN and rev-vdW-DF2 values are VASP's, shifted by our DFT code's difference from it on single points in r²SCAN. The HSE06 value comes from the same code and supercells as its levels, with no dispersion forces. The rev-vdW-DF2 value comes from single points in VASP on r²SCAN's structures and spins, at each charge within 0.5 eV of the lowest in r²SCAN. HSE06's and rev-vdW-DF2's formation energies haven't been checked against measurements."], "members": [{"member": "Sb2Te3 (R-3m)", "note": "HSE06's value rests on elemental W, and a hybrid is poorly suited to a metal with partly filled d bands.", "r²SCAN+rVV10": 1.47, "HSE06": 1.2, "rev-vdW-DF2": 1.9}, {"member": "BiSbTe3 (P2/m)", "note": "HSE06's value rests on elemental W, and a hybrid is poorly suited to a metal with partly filled d bands.", "r²SCAN+rVV10": 1.64, "HSE06": 1.34, "rev-vdW-DF2": 2.1}, {"member": "Sb2S3 (Pnma)", "note": "The charge in mid-gap is +2 in r²SCAN+rVV10, +1 in HSE06, +2 in rev-vdW-DF2. HSE06's value rests on elemental W, and a hybrid is poorly suited to a metal with partly filled d bands.", "r²SCAN+rVV10": 0.48, "HSE06": 0.37, "rev-vdW-DF2": 0.71}], "agreement": {"margin": 0.1, "all methods": {"on_each_member's_sign": {"agree": 3, "disagree": 0}, "on_each_pair's_order": {"agree": 3, "disagree": 0}}, "HSE06 against r²SCAN+rVV10": {"on_each_member's_sign": {"agree": 3, "disagree": 0}, "on_each_pair's_order": {"agree": 3, "disagree": 0}, "mean_difference": -0.227, "mean_absolute_difference_as_percent_of_the_mean_size": 18.9, "mean_absolute_difference_in_changes_between_members_as_percent_of_their_mean_size": 16.4}, "rev-vdW-DF2 against r²SCAN+rVV10": {"on_each_member's_sign": {"agree": 3, "disagree": 0}, "on_each_pair's_order": {"agree": 3, "disagree": 0}, "mean_difference": 0.373, "mean_absolute_difference_as_percent_of_the_mean_size": 31.2, "mean_absolute_difference_in_changes_between_members_as_percent_of_their_mean_size": 19.8}}}]}